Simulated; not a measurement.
{"formula": "ZrTaIr2", "space_group": "Pmma", "property": "relaxed structure and formation energy", "method": {"name": "r²SCAN", "program": "dft", "known_error": "On alloys and other crystals with few anions or none in our tests, it missed measured formation enthalpies by 0.05 eV per atom and volumes by 1.5% on average. Its competing phases and elements may have used any of our builds. Put on one zero, their energies agreed within 0.13 meV per atom in nine of ten, but about one magnetic run in fifty ended in another state."}, "notes": ["A learned potential took the relaxation's first steps, and DFT finished it. No distortion of lower symmetry was looked for, except any that an order of spins or orbitals brings, so the crystal may be unstable against one.", "The values with spin–orbit coupling rest on a further run, with no atom moved. All the others leave it out.", "The hull is built from a list of measured and predicted phases of these elements, in the same method. Most of those were relaxed by a learned potential and then loosely by DFT, which in a few left the potential's cell as it was.", "In our tests the cohesive energies of 22 transition metals missed by 0.4 eV per atom on average, and a compound carries its elements' errors in proportion.", "The states at the Fermi level are averaged over about 0.1 eV.", "The formation energy is relative to ω-Zr (lower in r²SCAN than its usual form), bcc Ta and fcc Ir.", "Our list of phases has no other structure of this formula, so none was compared."], "structure": {"cell": {"a": 6.875, "b": 2.934, "c": 6.737}, "sites": [["Zr", "2e", 0.25, 0, 0.004], ["Ta", "2e", 0.25, 0, 0.4567], ["Ir", "4j", 0.0363, 0.5, 0.7225]], "relaxed_in": "r²SCAN", "before_relaxation": {"source": "a calculated one from the Alexandria database", "space_group": "Pmma", "cell": {"a": 6.894, "b": 2.949, "c": 6.783}, "sites": [["Zr", "2e", 0.25, 0, 0.0079], ["Ta", "2e", 0.25, 0, 0.4587], ["Ir", "4j", 0.0352, 0.5, 0.7245]]}}, "values": {"formation_energy_eV_per_atom": -0.743, "energy_above_hull_meV_per_atom": 84, "cohesive_energy_eV_per_atom": 7.72, "band_gap_eV": 0.0, "states_at_fermi_level_per_eV_per_atom": 0.61, "unenhanced_sommerfeld_coefficient_mJ_per_K2_per_mol_of_atoms": 1.45, "density_g_per_cm3": 16.05, "volume_Å3_per_atom": 16.98, "magnetic_order": "none", "formation_energy_with_spin_orbit_eV_per_atom": -0.744, "band_gap_with_spin_orbit_eV": 0.0, "states_at_fermi_level_with_spin_orbit_per_eV_per_atom": 0.62, "dimensions_of_bonding": 3, "is_polar": false, "nearest_neighbours_Å": {"Ta–Ir": 2.74, "Zr–Ir": 2.81}, "neighbours": {"Zr": "8 Ir (4 at 2.81 and 4 at 3.07 Å), 4 Zr (2 at 2.93 and 2 at 3.44 Å) and 1 Ta at 3.05 Å", "Ta": "8 Ir at 2.74 Å, 4 Ta (2 at 2.93 and 2 at 3.49 Å) and 1 Zr at 3.05 Å", "Ir": "4 Ta at 2.74 Å, 4 Zr (2 at 2.81 and 2 at 3.07 Å) and 4 Ir (2 at 2.93, 1 at 2.94 and 1 at 3.04 Å) [anticuboctahedron]"}, "lowest_mixture_of_other_formulas": [{"formula": "Zr2TaIr3", "space_group": "Immm", "share_of_atoms": 0.75, "formation_energy_eV_per_atom": -0.884, "structure_is_by_analogy": true}, {"formula": "TaIr", "space_group": "Cmcm", "share_of_atoms": 0.25, "formation_energy_eV_per_atom": -0.652, "structure_is_by_analogy": true}], "energy_above_that_mixture_meV_per_atom": 84}, "notes_on_the_results": {"notes": ["The TaIr in the mixture lies 11 meV per atom below a measured form, which is in space group Pmma (COD 1523600).", "No lower state came from starting with parallel or opposed spins."]}, "run_times": {"relaxation_and_ground_state": ["The learned potential PET-MAD, first guess at the structure, which DFT may not use (8 atoms): 11 s on 4 vCPUs (Intel Xeon).", "r²SCAN single point, 9 runs (8 atoms): from 14 s (240 k-points, light settings) to 40 s (240 k-points, spin-polarised, light settings) on 4 vCPUs (Intel Xeon), summing to 3.4 min.", "r²SCAN single point, 4 runs (16 atoms, spin-polarised, light settings): from 7 s (144 k-points) to 28 s (128 k-points) on 16 vCPUs, summing to 69 s.", "r²SCAN relaxation (8 atoms, 288 k-points, 7 steps): 10 s on 16 vCPUs (Intel Xeon).", "r²SCAN single point with band energies (8 atoms, 330 k-points, bands at 286 k-points): 12 s on 16 vCPUs (Intel Xeon).", "r²SCAN single point with density of states (8 atoms, 162 k-points, 1,296-point k-mesh for the density of states): 16 s on 16 vCPUs (Intel Xeon).", "r²SCAN+SOC single point with density of states (8 atoms, 162 k-points, 1,296-point k-mesh for the density of states): 32 s on 16 vCPUs (Intel Xeon).", "Together these used 51 vCPU-minutes."]}}